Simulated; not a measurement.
{"formula": "Y2Zn2Al", "space_group": "Immm", "property": "Bader charges", "method": {"name": "r²SCAN, with Bader's analysis of the density", "program": "our DFT code", "known_error": "In our tests on over 100 crystals, our DFT code's and VASP's mean charges of an element differed by 0.01 e in the median, and by about 0.3 e at most, in perchlorates, where our DFT code's match a calculation with all the electrons."}, "notes": ["A Bader charge is not an oxidation state: in a salt it's usually smaller, and in an alloy it also counts how the atoms share the space.", "Our own script averages the atoms' charges, and gives any maximum of the density on a bond between two like atoms of a non-metal or metalloid to those atoms.", "Electrons between the atoms, as in an electride, count as an atom's unless the density has a maximum there."], "values": {"mean_charges_e": {"Y": 1.51, "Zn": -1.46, "Al": -0.09}, "mean_basin_volumes_Å3": {"Y": 17.9, "Zn": 25.1, "Al": 21.1}}, "structure": {"cell": {"a": 4.251, "b": 5.531, "c": 9.102}, "sites": [["Y", "4i", 0, 0, 0.2949], ["Zn", "4g", 0, 0.2714, 0], ["Al", "2b", 0, 0.5, 0.5]], "relaxed_in": "r²SCAN", "starting_structure": "a calculated one from the Alexandria database"}, "ground_state": {"method": "r²SCAN", "program": "our DFT code", "energy_above_hull_meV_per_atom": 34, "magnetic_order": "none"}, "run_times": {"this_property": ["Our DFT code, r²SCAN single point with Bader charges (5 atoms, 864 k-points): 24 s on 4 vCPUs (Intel Xeon)."]}}